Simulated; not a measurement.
{"formula": "CaGa2Se4", "space_group": "Fddd", "property": "point defect", "of": {"defect": "Si on Ga's site", "site": ["Ga", "32h", 0.1237, 0.2612, 0.7506]}, "method": {"name": "DD-RSH-CAM supercell at one k-point, with the atoms held where r²SCAN left them after a search in PBEsol, and corrected for its size", "program": "VASP 6.6.1, with our DFT code for the band gap and the permittivities, and pydefect 0.10.1 for the correction", "known_error": "Seventeen donors' levels were 0.19 eV from measured ones on average, but the six deeper than 0.1 eV were 0.4 off and the worst 1.7."}, "notes": ["Charges from +1 to −1 were calculated, in a supercell of 56 atoms whose images lie 12.3 Å apart. There, at one mean-value k-point, away from Γ, VASP relaxed twelve defect structures with PBEsol, and then, with r²SCAN, the best at each charge that the defect held. A relaxation stops, often at its first step in the second functional, once it is predicted to gain under 4 meV more in the first or 8 meV in the second, and that gain is counted. One that runs out of steps may have up to 50 meV left. The size correction (after Kumagai and Oba) uses a static permittivity of 9.8 to 12.6 by axis. Of two sites it is on the one that is lowest at a charge of +1, by 0.01 eV in PBEsol. Its other charges were started only there, and on another site its levels may differ.", "Only the nearest neighbours are listed, so longer bonds may be left out.", "The remaining notes are on the crystal's structure and ground state.", "The gap in r²SCAN is typically 20 to 30% too narrow, by our tests."], "caution": "Some of these results are doubtful; see the notes after them.", "structure": {"origin_choice": 2, "cell": {"a": 12.737, "b": 21.107, "c": 21.213}, "sites": [["Ca", "8a", 0.125, 0.125, 0.125], ["Ca", "8b", 0.125, 0.125, 0.625], ["Ca", "16g", 0.125, 0.125, 0.3729], ["Ga", "32h", 0.0848, 0.3044, 0.2497], ["Ga", "32h", 0.1237, 0.2612, 0.7506], ["Se", "32h", 0.0021, 0.0932, 0.2486], ["Se", "32h", 0.016, 0.083, 0.7514], ["Se", "32h", -0.0016, 0.2502, 0.1631], ["Se", "32h", 0.0016, 0.2501, 0.6636]], "relaxed_in": "r²SCAN", "starting_structure": "a measured one from the Crystallography Open Database"}, "values": {"host_band_gap_eV": 3.54, "stable_charges": null, "transition_levels": [{"charges": "+1/-1", "above_valence_band_eV": null, "below_conduction_band_eV": null}]}, "ground_state": {"method": "r²SCAN", "program": "our DFT code", "energy_above_hull_meV_per_atom": 0, "magnetic_order": "none"}, "notes_on_the_results": {"notes": ["VASP then ran DD-RSH-CAM on two of the defect's structures and on the perfect cell, with the atoms held. Those are the states that were stable in r²SCAN or might become so, and the hybrid hasn't tested any other charge. The valence-band top is the perfect cell's highest level, moved by r²SCAN's step from its k-point to the true top, and the gap of 3.5 eV is DD-RSH-CAM's by our DFT code. DD-RSH-CAM's share of exact exchange falls from 100% at short range to 16% at long range, which is the inverse of the crystal's electronic permittivity, and is half way between at 0.4 Å.", "As the Fermi level rises through the gap, the defect's charge seems to go from +1 to −1. (+1/−1) isn't settled: at a charge of 0, the search for a trapped electron found only one that has at most a quarter of its orbital on any one atom, and whose depth this method can't give. Such a carrier can still be a small polaron that one atom shares with its neighbours. By r²SCAN or r²SCAN+rVV10, with the self-interaction taken out, most that we examined had over two thirds of their orbital on seven atoms. Whatever that state's energy, the charges +1 and −1 cross 2.90 eV above the valence-band top and 0.63 eV below the conduction-band bottom, so the donor level is at least that deep. The charge of −1 may not be stable at all, since the state at a charge of 0 may lie lower.", "Counting from the valence-band top, the study from r²SCAN's energies, in HSE06's gap of 3.0 eV, has (+1/−1) unsettled at 2.50 eV.", "At a charge of +1, it has 4 Se at 2.27 to 2.31 Å, where Ga had 4 Se at 2.38 to 2.43 Å. At a charge of −1, it has 4 Se at 2.50 to 2.79 Å, where Ga had 4 Se at 2.38 to 2.43 Å, and lies 0.4 Å off the site.", "The remaining notes are on the crystal's structure and ground state.", "An estimate puts this formula's other structure higher. It rests on a stored DFT result in our DFT code's r²SCAN+rVV10, shifted by a fit to the scale of our DFT code's r²SCAN. Only the shift depends on a structure that a learned potential relaxed."]}, "run_times": {"this_property": ["Our DFT code, r²SCAN DFPT permittivity and Born charges with their ground state (56 atoms, 16 k-points, further k-points of its own for the field's response): 1.9 min on 16 vCPUs (AMD EPYC).", "Our DFT code, RPA@r²SCAN dielectric matrix at one q-point with its ground state (56 atoms, 1 k-point, 5,948 empty bands, 100 eV screening cutoff): 11 min on 16 vCPUs (AMD EPYC).", "Our DFT code, DD-RSH-CAM single point (56 atoms, 4 k-points): 12 min on 32 vCPUs (Intel Xeon).", "Our DFT code, DD-RSH-CAM's screened stand-in single point with band energies (56 atoms, 4 k-points, bands at 3 k-points): 15 min on 32 vCPUs (Intel Xeon).", "Our DFT code, r²SCAN single point (56 atoms, 2×2×2 k-mesh): 39 s on 4 vCPUs (AMD EPYC).", "Our DFT code, HSE06 single point with band energies (56 atoms, 4 k-points, bands at 3 k-points): 15 min on 32 vCPUs (AMD EPYC).", "Our DFT code, r²SCAN single point with band energies (56 atoms, 3×3×3 k-mesh, bands at 4 k-points): 35 s on 16 vCPUs (AMD EPYC).", "Our DFT code, r²SCAN DFPT Γ-point phonons, permittivity and Born charges with their ground state (56 atoms, 16 k-points, further k-points of its own for the field's response): 9.6 min on 16 vCPUs (AMD EPYC).", "pydefect, finite-size charge corrections, 17 runs: 2 to 4 s each on 4 vCPUs, summing to 41 s.", "Its runs, timed or not, include those on the perfect crystal, and the semilocal search for the defect's structures."]}}